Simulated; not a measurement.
{"conductor": "Al3Sc (L12)", "space_group": "Pm-3m (221)", "shape": "a free-standing (100) film with both faces ending in Al", "atoms_in_the_bare_cut's_repeat": "Al14Sc4", "nominal_thickness_nm_at_r²SCAN's_lattice": 1.84, "series": ["The (100) films of Al3Sc (L12) with both faces ending in Al", "Conductors' bare films of about 1.8 nm in thickness"], "about": "The ballistic conductance counts the channels that are open along the current, with the atoms at rest. It's the most that this perfect periodic structure could pass, with ideal contacts, and isn't a resistivity: a real line conducts far less once it's longer than a mean free path, and roughness can scatter its surface's states most.", "method": "Plane-wave PAW DFT in VASP, in r²SCAN, PBEsol and RPBE, at 450 eV, with the datasets Al and Sc_sv, about 15 Å of vacuum and no dipole correction. The structure is r²SCAN's, and in PBEsol and RPBE it's scaled evenly to that method's own bulk volume, without being relaxed again. The self-consistent run, which gives the work function, has a Gaussian smearing of 0.06 eV, and k-points that span 60 Å or more. In its fixed potential we took the bands and their slopes at 578 k-points in r²SCAN, on a mesh that is 3 times as fine near the Fermi level. Our own script then continued each level linearly across its cell of that mesh, found the chemical potential at 300 K, and averaged the number of open channels over the electrons' energies. The bulk's values are calculated likewise, along the same direction. The nominal thickness is that of a layer that holds the conductor's atoms at the bulk's mean volume for an atom. The excess energy is at 0 K, over as much of the bulk crystal as its atoms make, with the rest as Al metal. That is a lower bound, as the conductor may form a richer compound before it can stand beside that element. 1 fΩ m² is 10⁻¹⁵ Ω m², and one quantum is 77.5 µS.", "structure_found_by": "It's a flat cut through the crystal. It keeps r²SCAN's bulk lattice along its plane, in the shortest repeat. PBEsol relaxed all its atoms, both as cut and from a shaken start with no symmetry. The shaken one ended no lower, to within 7 meV, so r²SCAN then relaxed the other. Longer repeats and other packings weren't searched, so it needn't be the lowest form, and a real film might reconstruct or break up. r²SCAN's relaxation has 0.1 eV of smearing, and k-points that span 40 Å or more. With those it also tried a start with parallel moments and one with mixed signs. No moment of 0.1 μB stayed that lowers the cell by 3 meV, so the final runs start with no spin.", "tests": "Our sums gave free electrons' exact conductance within 1% in one, two and three dimensions, but they can miscount at a node or a small gap, usually upwards, unless the mesh there is very fine. Several metals' bulk conductances are within about 1% of those that a second code, our DFT code, gave by another method, and CoSi's and CuAl2's within 3%. A finer mesh moved most tested bulks' by at most about 1%. In seven films, of Cu, Ru, Mo, NiAl, MoP, CoSi and NbAs, a cutoff of 600 eV, 5 Å more vacuum, denser k-points or a finer mesh for the bands moved r²SCAN's conductance by at most 1.1%, its excess energy by 0.4% and its work function by 0.03 eV (0.7%). ", "lab_check": "The conductance hasn't been checked against measurements. The work functions missed our check, on 24 clean faces of ten elements, in films of 1.5 nm or more, against Derry, Kern and Worth's recommended values (as arXiv:1902.07811 quotes them). On average r²SCAN's were 0.28 eV (5.9%) off, PBEsol's 0.20 eV (4.2%) and RPBE's 0.41 eV (8.7%), mostly too low, where our mark was 5%. Their changes between faces were 38 to 43% off, against a mark of 35%, though about 89% had the right sign.", "results": {"r²SCAN": {"ballistic_conductance_along": {"[010]": {"in_quanta_of_2e2_over_h_per_nm_of_width": 11.7, "per_area_of_the_cross_section_per_fOhm_m2": 0.493, "the_bulk's_per_fOhm_m2": 0.581, "over_the_bulk's": 0.849, "quanta_with_the_chemical_potential_shifted_by_eV": {"-0.2": 13.8, "-0.1": 12.6, "+0.1": 10.7, "+0.2": 10.5}, "conductivity_over_the_bulk's_if_all_states_had_one_lifetime": 0.888}, "[011]": {"in_quanta_of_2e2_over_h_per_nm_of_width": 12.0, "per_area_of_the_cross_section_per_fOhm_m2": 0.504, "the_bulk's_per_fOhm_m2": 0.571, "over_the_bulk's": 0.881, "quanta_with_the_chemical_potential_shifted_by_eV": {"-0.2": 14.0, "-0.1": 12.7, "+0.1": 11.2, "+0.2": 11.0}, "conductivity_over_the_bulk's_if_all_states_had_one_lifetime": 0.888}}, "density_of_states_at_the_chemical_potential_per_eV_and_atom_of_the_conductor": 0.246, "the_bulk's_density_of_states": 0.291, "work_function_eV": 4.43, "excess_energy_eV_per_atom": 0.153, "excess_energy_per_nominal_surface_J_m2": 1.32}, "PBEsol": {"lengths_scaled_by": 0.9967, "ballistic_conductance_along": {"[010]": {"in_quanta_of_2e2_over_h_per_nm_of_width": 11.7, "per_area_of_the_cross_section_per_fOhm_m2": 0.496, "the_bulk's_per_fOhm_m2": 0.584, "over_the_bulk's": 0.848, "quanta_with_the_chemical_potential_shifted_by_eV": {"-0.2": 13.9, "-0.1": 12.7, "+0.1": 10.7, "+0.2": 10.8}, "conductivity_over_the_bulk's_if_all_states_had_one_lifetime": 0.883}, "[011]": {"in_quanta_of_2e2_over_h_per_nm_of_width": 12.0, "per_area_of_the_cross_section_per_fOhm_m2": 0.507, "the_bulk's_per_fOhm_m2": 0.576, "over_the_bulk's": 0.88, "quanta_with_the_chemical_potential_shifted_by_eV": {"-0.2": 14.1, "-0.1": 12.8, "+0.1": 11.1, "+0.2": 11.2}, "conductivity_over_the_bulk's_if_all_states_had_one_lifetime": 0.883}}, "density_of_states_at_the_chemical_potential_per_eV_and_atom_of_the_conductor": 0.263, "the_bulk's_density_of_states": 0.31, "work_function_eV": 4.41, "excess_energy_eV_per_atom": 0.153, "excess_energy_per_nominal_surface_J_m2": 1.33}, "RPBE": {"lengths_scaled_by": 1.0122, "ballistic_conductance_along": {"[010]": {"in_quanta_of_2e2_over_h_per_nm_of_width": 11.6, "per_area_of_the_cross_section_per_fOhm_m2": 0.483, "the_bulk's_per_fOhm_m2": 0.574, "over_the_bulk's": 0.842, "quanta_with_the_chemical_potential_shifted_by_eV": {"-0.2": 13.8, "-0.1": 12.7, "+0.1": 10.7, "+0.2": 11.3}, "conductivity_over_the_bulk's_if_all_states_had_one_lifetime": 0.892}, "[011]": {"in_quanta_of_2e2_over_h_per_nm_of_width": 11.8, "per_area_of_the_cross_section_per_fOhm_m2": 0.492, "the_bulk's_per_fOhm_m2": 0.562, "over_the_bulk's": 0.876, "quanta_with_the_chemical_potential_shifted_by_eV": {"-0.2": 13.9, "-0.1": 12.8, "+0.1": 11.1, "+0.2": 11.7}, "conductivity_over_the_bulk's_if_all_states_had_one_lifetime": 0.892}}, "density_of_states_at_the_chemical_potential_per_eV_and_atom_of_the_conductor": 0.268, "the_bulk's_density_of_states": 0.328, "work_function_eV": 4.28, "excess_energy_eV_per_atom": 0.13, "excess_energy_per_nominal_surface_J_m2": 1.09}}, "agreement_on_the_conductance_per_area": {"[010]": {"range_across_methods_as_percent_of_their_mean": 2, "it_is": "below the bulk's in every method"}, "[011]": {"range_across_methods_as_percent_of_their_mean": 3, "it_is": "below the bulk's in every method"}}, "inside_the_film": {"about": "In r²SCAN. The shares of the conductance along [010] weigh each state by its projections on the atoms' spheres, which favour d orbitals.", "layers": 9, "spacings_of_the_top_layers_in_the_bulk_and_here_A": [[2.043, 2.064], [2.043, 2.062], [2.043, 2.051]], "percent_of_the_conductance_by_layer_from_the_top": [["Al2", 6.9], ["AlSc", 18.1], ["Al2", 4.5], ["AlSc", 17.8], ["Al2", 5.4], ["AlSc", 17.8], ["Al2", 4.5], ["AlSc", 18.1], ["Al2", 6.9]]}, "structure_in_r²SCAN": {"repeat_A": [[4.0866, 0.0, 0.0], [0.0, 4.0866, 0.0]], "currents'_directions": {"[010]": [1.0, 0.0, 0.0], "[011]": [0.707, 0.707, 0.0]}, "atoms_A": [["Al", 2.043, 4.087, 7.414], ["Al", 0.0, 2.043, 7.414], ["Al", 2.043, 2.043, 9.45], ["Sc", 0.0, 4.087, 9.507], ["Al", 2.043, 4.087, 11.54], ["Al", 0.0, 2.043, 11.54], ["Al", 2.043, 2.043, 13.591], ["Sc", 0.0, 4.087, 13.592], ["Al", 2.043, 4.087, 15.65], ["Al", 0.0, 2.043, 15.65], ["Al", 2.043, 2.043, 17.709], ["Sc", 0.0, 4.087, 17.708], ["Al", 2.043, 4.087, 19.76], ["Al", 0.0, 2.043, 19.76], ["Al", 2.043, 2.043, 21.85], ["Sc", 0.0, 4.087, 21.793], ["Al", 2.043, 4.087, 23.886], ["Al", 0.0, 2.043, 23.886]]}, "run_times": ["r²SCAN relaxation of a bulk crystal, in VASP, 3 runs (1 to 4 atoms): 12 to 28 s each on 16 vCPUs (AMD EPYC).", "r²SCAN bands of a bulk crystal, in VASP (4 atoms): 249 s on 32 vCPUs (Intel Xeon).", "PBEsol relaxation of a bulk crystal, in VASP, 4 runs (1 to 4 atoms): 6 to 19 s each on 16 vCPUs (AMD EPYC).", "PBEsol bands of a bulk crystal, in VASP (4 atoms): 132 s on 32 vCPUs (AMD EPYC).", "RPBE relaxation of a bulk crystal, in VASP, 4 runs (1 to 4 atoms): 6 to 17 s each on 16 vCPUs (AMD EPYC).", "RPBE bands of a bulk crystal, in VASP (4 atoms): 50 s on 32 vCPUs (AMD EPYC).", "PBEsol relaxation of a film, in VASP, 2 runs (18 atoms): 102 to 348 s each on 16 vCPUs (AMD EPYC).", "r²SCAN relaxation of a film, in VASP (18 atoms): 1,282 s on 16 vCPUs (Intel Xeon).", "r²SCAN single point of a film, in VASP, 2 runs (18 atoms): 332 to 680 s each on 16 vCPUs (AMD EPYC, Intel Xeon).", "r²SCAN bands of a film, in VASP (18 atoms): 5,700 s on 16 vCPUs (AMD EPYC).", "r²SCAN single point of a bulk crystal, in VASP, 2 runs (1 to 4 atoms): 20 to 131 s each on 16 vCPUs (AMD EPYC).", "PBEsol bands of a film, in VASP (18 atoms): 4,743 s on 16 vCPUs (Intel Xeon).", "PBEsol single point of a bulk crystal, in VASP, 2 runs (1 to 4 atoms): 5 to 25 s each on 16 vCPUs (AMD EPYC).", "RPBE bands of a film, in VASP (18 atoms): 3,629 s on 16 vCPUs (AMD EPYC).", "RPBE single point of a bulk crystal, in VASP, 2 runs (1 to 4 atoms): 37 to 124 s each on 16 vCPUs (AMD EPYC)."]}